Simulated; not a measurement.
{"subject": "Diffusion of one In adatom at an A step (with a square microfacet) of Zr(0001)", "series": ["Adatoms at an A step (with a square microfacet) of Zr(0001), in which the adatom changes", "In adatoms at an A step (with a square microfacet) of metals' close-packed faces, in which the substrate's metal changes"], "substrate": "The cell has Zr₁₀₈ and one adatom, in 9.55 × 22.64 Å at 90°, and is 26.0 Å high. It was cut from the hcp crystal (a = 3.185 Å in PBEsol, and r²SCAN+rVV10's c/a of 1.589), with close-packed rows along x, and its lowest 54 atoms are held. The slab is the vicinal (1 0 -1 8) face, whose straight steps have no kinks and lie only four or five rows apart. The clean slab was relaxed in each semilocal method, also from one random shake, which found nothing lower by over 0.02 eV. No other reconstruction was tried, whatever the real face does.", "method": {"PBEsol": "Plane-wave PAW in the DFT code, with a cutoff of 420 eV (the middle of a smooth one), 3 × 2 k-points shifted off Γ, Gaussian smearing of 0.15 eV extrapolated to zero, and a dipole correction. Sites and saddles were run without spin, unless a test of each found a lower magnetic state. Each site and saddle is converged to 0.03 eV/Å on DFT's own forces, and each saddle's DFT curvature along its path is negative or nearly zero, unless a doubt says otherwise. Forces had an SCF tolerance of 1e-6 eV an atom, which is looser than the default. Each energy had the default, and the program's search for lower electronic states. In a magnetic slab that search keeps the order of the slab's moments.", "r²SCAN+rVV10": "Converged in the same way at its own lattice constant (+1.5%), with a cutoff of 450 eV. PBEsol's points didn't give its barriers, so it had a search of its own, from those paths.", "RPBE": "Converged in the same way at its own lattice constant (+2.4%), with a cutoff of 420 eV. PBEsol's points didn't give its barriers, so it had a search of its own, from those paths.", "search": "The learned potential PET-MAD-S v1.6.0 and then PET-OMAD-S v1.0.0, corrected to this case's 63 PBEsol points, proposed the structures. From 21 unlike places it found 5 sites and traced 6 paths between sites, and 3 exchanges with one surface atom, of which DFT followed the lowest if it came within about 0.6 eV of the hops. Every energy here is DFT's, but which sites a saddle joins, and the stability of each point in other directions, rest on that corrected potential.", "left_out": "The energies have no zero-point or thermal part, and no spin–orbit coupling. The cell is neutral, and the surface has no defects but those named."}, "known_errors": ["Against 5 measured barriers along steps, r²SCAN+rVV10's median error is 35% (0.27 eV), and against 10 measured Ehrlich–Schwoebel barriers it is 0.15 eV (120% of their mean size), with 0.68 eV the worst. PBEsol's are 39% and 136%, and RPBE's 30% and 98%. Always guessing the median measured value would err by 18% and 0.05 eV (44%), so both miss our marks. It was noticed afterwards that one measured descent probably counts from a trap at the step's brink. Counted so, r²SCAN+rVV10's median error falls to 0.10 eV (85%), which still misses. Real steps have kinks, at which descent can be easier. On flat faces, mostly of metals, r²SCAN+rVV10's barriers have a median error of 26% against 87 measurements, which misses our mark of 20%.", "Against 26 measured adsorption energies of metal atoms, nearly all on metals, r²SCAN+rVV10's median error is 26% (0.53 eV; always guessing the measured median gives 15%), and it binds too strongly in 21. That misses our mark of 10%.", "A harder search from other starts, begun on another potential, was made for 7 random cases of this sort (1 slower one had not ended, and may do worse). It changed none of 27 barriers by over 0.03 eV, and 1 more had a value in only one of the searches. Rearranged structures are only met by chance, and it met one over 0.1 eV below the usual search's lowest in none of those cases.", "In 4 random cases at steps, one more layer with a finer k-mesh and more vacuum changed barriers by a mean of 0.02 eV (4% of their mean size) and at most 0.05 eV, and adsorption energies by a mean of 0.01 eV (1% or less of their mean size) and at most 0.01 eV. It changed one case's Ehrlich–Schwoebel barriers by more, from +0.09 to -0.06 eV by a hop, and from -0.07 to -0.16 by exchange. Wider terraces weren't tried. "], "meanings": "An adsorption energy is from the clean slab and the free atom, and is negative where the atom binds. The terrace's hop runs along the step, between the first and second rows behind the edge's own. A barrier for descending counts from the lowest site at the brink, or from the terrace's if the brink has none. An Ehrlich–Schwoebel barrier is the descent's saddle less that of the terrace's hop. In an exchange the adatom takes the place of an atom of the edge, and pushes it out to the step's foot. Exchange on the terrace and along the foot isn't covered, though on some (100) faces it is the terrace's easier move.", "doubts": ["Some of these results are doubtful; see the notes after them."], "energies_eV": {"barrier for hopping on the terrace": {"PBEsol": 0.044, "RPBE": 0.033}, "barrier for hopping along the step's foot": {"PBEsol": 0.308, "r²SCAN+rVV10": 0.354, "RPBE": 0.292}, "barrier for descending by a hop": {"PBEsol": 0.864, "r²SCAN+rVV10": 0.943, "RPBE": 0.734}, "Ehrlich–Schwoebel barrier, by a hop": {"PBEsol": 0.811, "RPBE": 0.674}, "barrier for descending by exchange": {"PBEsol": 0.14, "r²SCAN+rVV10": 0.273, "RPBE": 0.273}, "Ehrlich–Schwoebel barrier, by exchange": {"PBEsol": 0.087, "RPBE": 0.213}, "energy at the step's foot, from the terrace": {"PBEsol": -0.654, "r²SCAN+rVV10": -0.744, "RPBE": -0.514}, "adsorption energy at the step's foot": {"PBEsol": -3.79, "r²SCAN+rVV10": -3.836, "RPBE": -2.972}}, "not_found": ["r²SCAN+rVV10 has no barrier for hopping on the terrace, as it didn't converge on a saddle at the top of the path."], "agreement_between_methods": ["The barrier for hopping along the step's foot spans 0.062 eV among these 3 methods, or 19% of their mean size.", "The adsorption energy at the step's foot spans 0.864 eV among these 3 methods, or 24% of their mean size.", "Of descent by a hop and descent by exchange, descent by exchange is lower in PBEsol, r²SCAN+rVV10 and RPBE.", "They agree on the sign of each energy that more than one of them gives."], "rates_per_second": {"about": "At 25, 100, 250 and 400 °C, for crossing one copy of that saddle from the site that its barrier counts from, by transition-state theory with no tunnelling or recrossing. Every method takes PBEsol's prefactors, which treat the adatom alone, on a held slab, as a quantum harmonic oscillator. The prefactors haven't been checked against measurements, and an error of 0.1 eV in a barrier changes a rate 49-fold at 25 °C and 5.6-fold at 400 °C.", "hopping on the terrace": {"prefactor": "1.6e12, 1.6e12, 1.6e12, 1.6e12 (from vibrations of 1.3, 1.5 and 3.2 THz at the site, and 1.2 and 3.4 THz across the saddle)", "note": "The barrier is under 3 kT from 25 °C in PBEsol and RPBE. The motion is then no longer by separate hops, and the rate is only a scale.", "PBEsol": "2.9e11, 4.1e11, 6.1e11, 7.6e11", "RPBE": "4.5e11, 5.8e11, 7.8e11, 9.2e11", "fastest_over_slowest": "1.5, 1.4, 1.3, 1.2"}, "hopping along the step's foot": {"prefactor": "2.1e12, 2.1e12, 2.1e12, 2.1e12 (from vibrations of 2.0, 2.3 and 3.2 THz at the site, and 2.2 and 3.1 THz across the saddle)", "PBEsol": "1.3e7, 1.5e8, 2.3e9, 1.0e10", "r²SCAN+rVV10": "2.2e6, 3.5e7, 8.2e8, 4.7e9", "RPBE": "2.4e7, 2.4e8, 3.2e9, 1.4e10", "fastest_over_slowest": "11, 6.9, 4, 2.9"}, "descending by a hop": {"prefactor": "2.1e12, 2.1e12, 2.1e12, 2.1e12 (from vibrations of 1.1, 1.6 and 3.4 THz at the site, and 1.0 and 2.7 THz across the saddle)", "PBEsol": "5.2e-3, 4.4e0, 9.8e3, 7.0e5", "r²SCAN+rVV10": "2.4e-4, 3.8e-1, 1.7e3, 1.8e5", "RPBE": "8.2e-1, 2.5e2, 1.8e5, 6.6e6", "fastest_over_slowest": "3.4e3, 6.6e2, 1.0e2, 37"}, "descending by exchange": {"prefactor": "1.6e12, 1.6e12, 1.6e12, 1.6e12 (assumed to be that for hopping on the terrace, so these rates may be tenfold off or more)", "note": "The barrier is under 3 kT from 400 °C in PBEsol. The motion is then no longer by separate hops, and the rate is only a scale.", "PBEsol": "7.0e9, 2.1e10, 7.3e10, 1.5e11", "r²SCAN+rVV10": "4.0e7, 3.3e8, 3.8e9, 1.5e10", "RPBE": "4.0e7, 3.3e8, 3.8e9, 1.5e10", "fastest_over_slowest": "1.8e2, 63, 19, 9.9"}}, "sites_and_saddles_in_PBEsol": {"terrace site": {"nearest_neighbours_A": "1 Zr at 2.90, 2 Zr at 3.04", "distance_beyond_the_edge's_row_A": -3.86, "height_over_the_edge's_row_A": 2.36, "most_displaced_atom_of_the_slab": "Zr, by 0.15 Å", "adatom's_Hirshfeld_moment_muB": 0.0, "change_in_the_work_function_eV": 0.01, "atoms_around_the_adatom_A": "In 0.00 0.00 0.00; Zr 0.00 -1.00 -2.72; Zr 1.57 1.73 -1.94; Zr -1.58 1.73 -1.94; Zr 3.17 -1.05 -2.48; Zr -3.18 -1.05 -2.48"}, "saddle on the terrace": {"energy_over_the_terrace_site_eV": 0.044, "nearest_neighbours_A": "1 Zr at 2.80, 1 Zr at 3.10", "distance_beyond_the_edge's_row_A": -4.53, "height_over_the_edge's_row_A": 2.38, "most_displaced_atom_of_the_slab": "Zr, by 0.29 Å", "adatom's_Hirshfeld_moment_muB": 0.0, "change_in_the_work_function_eV": -0.01, "adatom's_rough_share_of_the_motion_along_the_path": 0.97, "atoms_around_the_adatom_A": "In 0.00 0.00 0.00; Zr -0.66 -0.28 -2.71; Zr 0.95 2.36 -1.78; Zr 2.47 -0.40 -2.33; Zr -2.14 2.32 -1.71; Zr 0.94 -3.05 -2.87"}, "site at the brink": {"energy_over_the_terrace_site_eV": -0.009, "nearest_neighbours_A": "1 Zr at 2.87, 1 Zr at 3.06, 1 Zr at 3.07", "distance_beyond_the_edge's_row_A": -1.34, "height_over_the_edge's_row_A": 2.37, "most_displaced_atom_of_the_slab": "Zr, by 0.28 Å", "adatom's_Hirshfeld_moment_muB": 0.0, "change_in_the_work_function_eV": 0.08, "atoms_around_the_adatom_A": "In 0.00 0.00 0.00; Zr 0.02 -0.69 -2.78; Zr -1.52 1.80 -1.94; Zr 1.55 1.80 -1.94; Zr -3.11 -0.76 -2.37; Zr 3.14 -0.76 -2.37"}, "saddle of the descent by a hop": {"energy_over_the_terrace_site_eV": 0.855, "nearest_neighbours_A": "1 Zr at 2.98, 1 Zr at 3.00", "distance_beyond_the_edge's_row_A": 1.41, "height_over_the_edge's_row_A": 1.95, "most_displaced_atom_of_the_slab": "Zr, by 0.16 Å", "adatom's_Hirshfeld_moment_muB": 0.0, "change_in_the_work_function_eV": 0.07, "adatom's_rough_share_of_the_motion_along_the_path": 0.96, "atoms_around_the_adatom_A": "In 0.00 0.00 0.00; Zr 1.53 -1.02 -2.35; Zr -1.61 -1.00 -2.33; Zr -0.05 -3.55 -2.61; Zr 1.54 1.57 -4.04; Zr -1.62 1.57 -4.04"}, "saddle of the descent by exchange": {"energy_over_the_terrace_site_eV": 0.131, "nearest_neighbours_A": "1 Zr at 2.91, 1 Zr at 2.94, 1 Zr at 3.19, 1 Zr at 3.25", "distance_beyond_the_edge's_row_A": -1.16, "height_over_the_edge's_row_A": 2.12, "most_displaced_atom_of_the_slab": "Zr, by 0.54 Å", "adatom's_Hirshfeld_moment_muB": 0.0, "change_in_the_work_function_eV": 0.09, "adatom's_rough_share_of_the_motion_along_the_path": 0.19, "atoms_around_the_adatom_A": "In 0.00 0.00 0.00; Zr -0.97 2.03 -1.84; Zr 1.01 -0.98 -2.57; Zr -2.10 -0.81 -2.26; Zr 2.28 1.57 -1.70; Zr 0.75 1.47 -4.29"}, "site at the step's foot": {"energy_over_the_terrace_site_eV": -0.654, "nearest_neighbours_A": "2 Zr at 2.99, 1 Zr at 3.13, 2 Zr at 3.15", "distance_beyond_the_edge's_row_A": 2.84, "height_over_the_edge's_row_A": 0.02, "most_displaced_atom_of_the_slab": "Zr, by 0.12 Å", "adatom's_Hirshfeld_moment_muB": 0.0, "change_in_the_work_function_eV": 0.06, "atoms_around_the_adatom_A": "In 0.00 0.00 0.00; Zr 1.61 -0.27 -2.50; Zr -1.61 -0.27 -2.50; Zr 0.00 2.46 -1.93; Zr 1.58 -2.65 -0.64; Zr -1.58 -2.65 -0.64"}, "saddle along the step's foot": {"energy_over_the_terrace_site_eV": -0.346, "nearest_neighbours_A": "1 Zr at 2.89, 2 Zr at 3.14, 1 Zr at 3.16", "distance_beyond_the_edge's_row_A": 3.35, "height_over_the_edge's_row_A": -0.11, "most_displaced_atom_of_the_slab": "Zr, by 0.28 Å", "adatom's_Hirshfeld_moment_muB": 0.0, "change_in_the_work_function_eV": 0.07, "adatom's_rough_share_of_the_motion_along_the_path": 0.8, "atoms_around_the_adatom_A": "In 0.00 0.00 0.00; Zr 0.00 -0.93 -2.73; Zr -1.55 1.97 -1.90; Zr 1.55 1.97 -1.90; Zr 0.00 -3.08 -0.69; Zr -3.13 -0.79 -2.39; Zr 3.13 -0.79 -2.39"}}, "clean_surface": {"work_function_eV": {"PBEsol": 3.89, "r²SCAN+rVV10": 3.81, "RPBE": 3.64}, "largest_Hirshfeld_moment_of_an_atom_muB": {"PBEsol": 0.0, "r²SCAN+rVV10": 1.02, "RPBE": 0.37}}, "free_atom": {"moment_muB": {"PBEsol": 1.0, "r²SCAN+rVV10": 1.0, "RPBE": 1.0}}, "notes_on_the_results": {"doubts": ["The separate search in RPBE gave a lower barrier for descending by a hop. Its saddle isn't quite PBEsol's, so the difference may be a missed path's, and not the functional's.", "For the saddle on the terrace, the program warned in RPBE that it couldn't confirm the electronic state as the lowest.", "The clean slab is magnetic in r²SCAN+rVV10 (up to 1.02 μB on an atom) and RPBE (up to 0.37 μB on an atom), but not in PBEsol. That magnetism may be an error of the functional, which its values then carry."]}, "run_times": ["r²SCAN+rVV10 relaxation of a bulk metal in the DFT code (2 atoms): 15 s on 8 vCPUs (AMD EPYC).", "r²SCAN+rVV10 relaxation of a clean slab (108 atoms): 445 s on one H100.", "PBEsol relaxation of a bulk metal in the DFT code (2 atoms): 10 s on 8 vCPUs (AMD EPYC).", "PBEsol relaxation of a clean slab, 2 runs (108 atoms): 20 to 35 s each on one H100.", "search for sites and paths on the learned potential PET-MAD-S v1.6.0 (109 atoms): 685 s on 8 vCPUs (Intel Xeon).", "PBEsol single points that steer the search in the DFT code, 8 runs (109 atoms): 10 to 31 s each on one H100.", "search for sites and paths on the learned potential PET-OMAD-S v1.0.0, corrected to the DFT points so far, 15 runs (109 atoms): 155 to 633 s each on 8 vCPUs (AMD EPYC, Intel Xeon).", "PBEsol points that settle a minimum, and its search for lower states, in the DFT code, 4 runs (109 atoms): 40 to 48 s each on one H100.", "PBEsol points that settle a saddle, and its search for lower states, in the DFT code, 7 runs (109 atoms): 44 to 82 s each on one H100.", "PBEsol single point of a clean slab, with the search for lower states, in the DFT code (108 atoms): 33 s on one H100.", "PBEsol states of a free atom in the DFT code (1 atoms): 49 s on 8 vCPUs (AMD EPYC).", "PBEsol single points for the adatom's vibrations in the DFT code, 6 runs (109 atoms): 23 to 32 s each on one H100.", "r²SCAN+rVV10 single point of a clean slab, with the search for lower states, in the DFT code (108 atoms): 83 s on one H100.", "r²SCAN+rVV10 states of a free atom in the DFT code (1 atoms): 169 s on 8 vCPUs (AMD EPYC).", "r²SCAN+rVV10 points that settle a minimum, and its search for lower states, in the DFT code, 3 runs (109 atoms): 92 to 153 s each on one H100.", "r²SCAN+rVV10 points that settle a saddle, and its search for lower states, in the DFT code, 8 runs (109 atoms): 66 to 173 s each on one H100.", "r²SCAN+rVV10 single points that steer the search in the DFT code, 3 runs (109 atoms): 46 to 84 s each on one H100.", "RPBE relaxation of a bulk metal in the DFT code (2 atoms): 9 s on 8 vCPUs (AMD EPYC).", "RPBE relaxation of a clean slab, 2 runs (108 atoms): 68 to 99 s each on one H100.", "RPBE single point of a clean slab, with the search for lower states, in the DFT code (108 atoms): 57 s on one H100.", "RPBE states of a free atom in the DFT code (1 atoms): 86 s on 8 vCPUs (AMD EPYC).", "RPBE points that settle a minimum, and its search for lower states, in the DFT code, 3 runs (109 atoms): 67 to 77 s each on one H100.", "RPBE points that settle a saddle, and its search for lower states, in the DFT code, 8 runs (109 atoms): 82 to 183 s each on one H100.", "RPBE single points that steer the search in the DFT code, 5 runs (109 atoms): 36 to 63 s each on one H100."]}